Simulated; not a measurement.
{"subject": "MgZnO₂ with In on 3.12% of the Zn sites (6.6×10²⁰ cm⁻³)", "series": ["Dopants on 3.12% of the Zn sites of MgZnO₂ (6.6×10²⁰ cm⁻³)", "In on Zn in MgZnO₂"], "host": {"name": "MgZnO₂", "space_group": "Pmc2_1", "conventional_vectors_ang": {"a": [-3.265, 0.0, 0.0], "b": [0.0, 5.614, 0.0], "c": [0.0, 0.0, -5.153]}, "about": "Its lattice was relaxed beforehand in our DFT code, with r²SCAN. It's an ordered model of an alloy whose real crystals are usually disordered.", "conduction_edge_at": "Γ", "valence_edge_at": "Γ"}, "cell": {"about": "One neutral dopant in a periodic cell with the undoped lattice, so the dopants form an ordered array, all of them substitutional, with no pairs, clusters or compensating defects. It doesn't show whether so much can be dissolved, or how much of it would be active in a real sample. In particular, one neutral dopant can't form a negative DX centre by taking another's electron.", "formula": "Mg32Zn31O64In", "nearest_dopants_apart_ang": 12.2, "vectors_ang": [[6.529, 0.0, 10.305], [6.529, 0.0, -10.305], [6.529, 11.228, 0.0]]}, "structure": {"method": "r²SCAN in VASP 6.6.1 (our patched build), on a k-mesh of 3×3×3, through Γ, with our own optimiser. PBEsol first relaxed 6 starts with no symmetry in a cell of 64 atoms: the dopant on its site, with its neighbours moved out or in, with a bond broken in either of two ways, and shaken. r²SCAN then relaxed the lowest few there, each with the symmetry that it nearly had, and the best once more with no symmetry and a bond stretched. The lowest, and up to three others that might be lower at this concentration, were then relaxed in this cell. A form with less symmetry is taken only if it's lower by about 0.03 eV. In r²SCAN, a dopant whose valence differs from the replaced atom's began with a moment, and unless one is given lost it, or was lower without it. A hybrid's own relaxation, which wasn't run, might trap a carrier that this leaves free.", "site": "Zn site, beside 4 O", "point_group": "m", "keeps_the_site's_symmetry": true, "dopant's_move_ang": 0.05, "bonds_ang": ["O 2.063", "O 2.071", "O 2.071", "O 2.090"], "the_replaced_atom's_bonds_ang": ["O 1.972", "O 1.983", "O 1.983", "O 1.991"], "atoms_near_the_dopant_ang": ["In 0.000 0.000 0.000", "O 0.000 1.982 0.570", "O -1.712 -1.000 0.599", "O 1.712 -1.000 0.599", "O 0.000 -0.014 -2.090", "O 0.000 -0.011 3.046", "Mg -1.668 -0.943 2.592", "Mg 1.668 -0.943 2.592", "Zn 0.000 1.919 2.607", "Mg -1.657 -0.935 -2.677", "Mg 1.657 -0.935 -2.677", "Zn 0.000 1.921 -2.666", "Mg -1.661 2.850 -0.050", "Mg 1.661 2.850 -0.050", "Mg -1.657 -2.876 -0.048", "Mg 1.657 -2.876 -0.048", "Zn 3.330 0.012 -0.065", "Zn -3.330 0.012 -0.065", "O 0.000 -3.722 0.545", "O -1.630 -2.779 -2.012", "O 1.630 -2.779 -2.012", "O 3.258 1.886 0.527", "O -3.258 1.886 0.527", "O 1.628 2.831 -2.015", "O -1.628 2.831 -2.016", "O 3.260 -0.013 -2.048", "O -3.260 -0.013 -2.048"]}, "lattice_strain": {"method": "r²SCAN in VASP 6.6.1 (our patched build): the doped cell's stress, less the undoped cell's and corrected for the plane waves' cutoff and the forces left on its atoms, over the host's stiffness. This is the strain that would free the cell, to first order, averaged over the dopant's orientations. It includes the free carriers' own effect. The bands below are at the undoped lattice, and the gap's further change is the undoped host's under this strain, in r²SCAN.", "known_error": "Against measured lattices, for 17 dopants in Si, Ge, diamond, GaAs, GaSb and two oxides, the median error in the strain over the dopants' density was 0.25 Å³, or 9%, with every sign right, which passed our check. In those oxides, Nb's in SrTiO₃ was 1% too large, and Sn's in In₂O₃ 37% too small. It has no layered host.", "mean_linear_strain_percent": 0.244, "by_axis_percent": {"along a": 0.23, "along b": 0.273, "along c": 0.228}, "linear_strain_over_the_dopants'_density_ang3": 3.68, "gap's_further_change_eV": -0.023}, "bands": {"method": "Each method is a self-consistent run in VASP 6.6.1 (our patched build) on the structure above, with a Gaussian smearing of 0.08 eV and no spin–orbit coupling. Our own script unfolds its orbitals by projecting them on the host's Bloch states. A doped cell's band edge is where most of the weight of the host's edge state has gone, so the dopant's own states may lie in the gap beyond it. Where the dopant splits degenerate states, an edge or valley is the mean of those that fold onto one k-point of the cell. Changes are from the same cell with no dopant, and an edge's own shift is against the mean potential at the cores of the host's atoms beyond the dopant's neighbours. A share on an atom is that of the weight within all the atoms' spheres. Carriers count as free where over half of their orbital (or 35%, if that gives a whole number of them) lies on the host's few states nearest the edge, or nearly all on its nearest dozen, and the edge itself holds some. Two filled orbitals that share one such state evenly count as one. The plane waves reach 430 eV, with the PAW files In_d_GW, Mg_GW, O_GW and Zn_GW. The undoped host's Fermi surface for that many carriers comes from fine k-meshes of its primitive cell, in the same method, at 0 K, and gives the rigid bands' values. The unfolded band's shift and slope at one pair of k-points then give the values with the dopant, and those with the same carriers in a uniform background in its place. Those points lie away from the array's Bragg planes, on HSE06's surface for the nearest of 0.5, 1, 2 or 3 carriers in the cell. An ordered array also slows an orbital just by mixing in the host's states that it folds nearby, as a random alloy wouldn't. So the slope is divided by that which the same mixture of up to 14 of the nearest would have in the rigid bands. The Fermi level and the edges keep the array's repulsion between those states, except among nearly level ones, whose mean is taken. The optical mass is ne²/ε₀ωp², with ωp unscreened, so a measured plasma edge lies lower by about √ε∞. It has no enhancement by phonons. None of these functionals has the carriers' dynamical screening, which narrows a real doped crystal's gap, and only the hybrid has part of their exchange. The absorption edge is the lowest vertical transition that the carriers don't block, whether or not it's allowed, with no excitons or band tails. The band that holds no carriers is taken to shift as its edge does. The array folds host states near the conduction edge onto each other, and the dopant's self-consistent potential mixes them. The scattering potential is the root-mean-square matrix element between those that first become nearly level, about 0.78 eV from the edge and 0.56 Å⁻¹ apart, times the cell's volume. Where a second band is nearly level at the same wavevector, the mean includes the element with it too, which may be zero by symmetry. In the Born approximation the rate of scattering between them goes as its square. It isn't a mobility, and says nothing of scattering between other states. It's left out where the dopant mixes them strongly with further levels.", "known_error": "The masses missed our check against measured plasma energies: for 10 pairs of host and dopant, HSE06's median error was 32%, and the meta-GGAs' 19 to 34%. In HSE06, Mo in In₂O₃ got no mass, and counts as a miss. P in Ge was within 1%, Sn in In₂O₃ about 10% too light, C in GaAs 45% too heavy, and Nb in SrTiO₃ 65% too light. Two labs' masses for Al in ZnO themselves differ by a factor of 1.8. The rise of the absorption edge, or of the Fermi level over the valence edge, missed our check: for 10 donors in oxides and GaN, HSE06's was always above the measured one, by a median of 0.24 eV, or 82%, and the meta-GGAs' by 0.23 to 0.29 eV. It had the right order in 39 of the 41 pairs of one lab's samples that differ by over 0.05 eV. The gap's narrowing by carriers missed our check: for Si in β-Ga₂O₃ and Zn in GaAs, HSE06 gave only about 12% of that inferred from measurements, and the meta-GGAs about 5%. In our tests on F in ZnO and Al in Si, a cutoff of 620 eV with finer grids moved the meta-GGAs' change of gap, Fermi level and mass by at most 1%. For Al in 54 atoms of Si, a finer k-mesh moved HSE06's by 3%, 1% and under 1%. The array's shape matters. For 147 dopants in two shapes of cell, scaled to one concentration, r²SCAN's change of gap differed by a median of 0.012 eV (28% of it), and for one in ten by over 0.04 eV, or more than its own size. Between two shapes of cell, for 120 donors and acceptors in r²SCAN, the dopant's effect on the Fermi level differed by a median of 0.006 eV (2% of its depth), and for one in ten by over 0.04 eV (9%). Its effect on the mass differed by under 4% of the mass for nine in ten.", "r²SCAN, a meta-GGA": {"k_mesh": "3×3×3, through Γ", "spin": "It was run without spin.", "outcome": "Each dopant gives 1 free electron to the host's conduction band, or 6.6×10²⁰ cm⁻³.", "undoped_gap_eV": 2.659, "gap_change_eV": -0.124, "conduction_edge": {"shift_eV": -0.142, "weight_kept_percent": 96, "on_the_dopant_percent": 8.2}, "valence_edge": {"shift_eV": -0.017, "weight_kept_percent": 96, "on_the_dopant_percent": 0.0, "split_between": [{"shift_eV": -0.067, "weight_percent": 32}, {"shift_eV": 0.014, "weight_percent": 62}]}, "free_electrons": {"with_the_dopant": {"fermi_level_above_the_conduction_edge_eV": 0.697, "fermi_level_above_the_valence_edge_eV": 3.231, "absorption_edge's_rise_eV": 0.577, "optical_mass_in_electron_masses": 0.456, "unscreened_plasma_energy_eV": 1.42}, "undoped_in_a_uniform_background": {"gap_change_eV": -0.014, "fermi_level_above_the_conduction_edge_eV": 0.754, "absorption_edge's_rise_eV": 0.745, "optical_mass_in_electron_masses": 0.438, "unscreened_plasma_energy_eV": 1.44}, "undoped_with_rigid_bands": {"fermi_level_above_the_conduction_edge_eV": 0.752, "absorption_edge's_rise_eV": 0.757, "optical_mass_in_electron_masses": 0.438, "optical_mass_by_axis": {"along a": 0.429, "along b": 0.448, "along c": 0.439}, "unscreened_plasma_energy_eV": 1.44, "states_at_the_fermi_level_per_eV_cm3": 1.6e+21}, "rigid_bands'_change_with_spin_orbit_coupling": {"fermi_level's_depth_eV": 0.0, "optical_mass_percent": 0}}, "band_at_the_fermi_surface": {"slope_over_the_undoped_band's": 0.96, "with_only_the_seven_nearest_put_down_to_the_array": 0.95, "with_the_array's_own_slowing": 0.83, "weight_kept_percent": 83, "on_the_dopant_percent": 14.0, "mostly_in_its_shell": "s", "on_the_replaced_atom_when_undoped_percent": 1.0}, "scattering_potential_for_electrons_eV_ang3": 220.0}, "TASK, a meta-GGA made for band gaps": {"k_mesh": "3×3×3, through Γ", "spin": "It was run without spin.", "outcome": "Each dopant gives 1 free electron to the host's conduction band, or 6.6×10²⁰ cm⁻³.", "undoped_gap_eV": 3.782, "gap_change_eV": -0.191, "conduction_edge": {"shift_eV": -0.209, "weight_kept_percent": 94, "on_the_dopant_percent": 9.5}, "valence_edge": {"shift_eV": -0.018, "weight_kept_percent": 96, "on_the_dopant_percent": 0.0, "split_between": [{"shift_eV": -0.06, "weight_percent": 33}, {"shift_eV": 0.009, "weight_percent": 62}]}, "free_electrons": {"with_the_dopant": {"fermi_level_above_the_conduction_edge_eV": 0.594, "fermi_level_above_the_valence_edge_eV": 4.185, "absorption_edge's_rise_eV": 0.408, "optical_mass_in_electron_masses": 0.492, "unscreened_plasma_energy_eV": 1.36}, "undoped_in_a_uniform_background": {"gap_change_eV": -0.048, "fermi_level_above_the_conduction_edge_eV": 0.691, "absorption_edge's_rise_eV": 0.648, "optical_mass_in_electron_masses": 0.456, "unscreened_plasma_energy_eV": 1.41}, "undoped_with_rigid_bands": {"fermi_level_above_the_conduction_edge_eV": 0.687, "absorption_edge's_rise_eV": 0.691, "optical_mass_in_electron_masses": 0.458, "optical_mass_by_axis": {"along a": 0.446, "along b": 0.473, "along c": 0.458}, "unscreened_plasma_energy_eV": 1.41, "states_at_the_fermi_level_per_eV_cm3": 1.6e+21}}, "band_at_the_fermi_surface": {"slope_over_the_undoped_band's": 0.93, "with_only_the_seven_nearest_put_down_to_the_array": 0.92, "with_the_array's_own_slowing": 0.72, "weight_kept_percent": 73, "on_the_dopant_percent": 17.0, "mostly_in_its_shell": "s", "on_the_replaced_atom_when_undoped_percent": 1.1}, "scattering_potential_for_electrons_eV_ang3": 290.0}, "LAK, a meta-GGA made for gaps and bonding": {"k_mesh": "3×3×3, through Γ", "spin": "It was run without spin.", "outcome": "Each dopant gives 1 free electron to the host's conduction band, or 6.6×10²⁰ cm⁻³.", "undoped_gap_eV": 2.854, "gap_change_eV": -0.119, "conduction_edge": {"shift_eV": -0.136, "weight_kept_percent": 96, "on_the_dopant_percent": 8.3}, "valence_edge": {"shift_eV": -0.017, "weight_kept_percent": 96, "on_the_dopant_percent": 0.0, "split_between": [{"shift_eV": -0.065, "weight_percent": 34}, {"shift_eV": 0.016, "weight_percent": 60}]}, "free_electrons": {"with_the_dopant": {"fermi_level_above_the_conduction_edge_eV": 0.683, "fermi_level_above_the_valence_edge_eV": 3.418, "absorption_edge's_rise_eV": 0.568, "optical_mass_in_electron_masses": 0.457, "unscreened_plasma_energy_eV": 1.41}, "undoped_in_a_uniform_background": {"gap_change_eV": -0.004, "fermi_level_above_the_conduction_edge_eV": 0.741, "absorption_edge's_rise_eV": 0.74, "optical_mass_in_electron_masses": 0.44, "unscreened_plasma_energy_eV": 1.44}, "undoped_with_rigid_bands": {"fermi_level_above_the_conduction_edge_eV": 0.74, "absorption_edge's_rise_eV": 0.744, "optical_mass_in_electron_masses": 0.44, "optical_mass_by_axis": {"along a": 0.431, "along b": 0.449, "along c": 0.441}, "unscreened_plasma_energy_eV": 1.44, "states_at_the_fermi_level_per_eV_cm3": 1.6e+21}}, "band_at_the_fermi_surface": {"slope_over_the_undoped_band's": 0.96, "with_only_the_seven_nearest_put_down_to_the_array": 0.95, "with_the_array's_own_slowing": 0.83, "weight_kept_percent": 83, "on_the_dopant_percent": 14.0, "mostly_in_its_shell": "s", "on_the_replaced_atom_when_undoped_percent": 1.0}, "scattering_potential_for_electrons_eV_ang3": 230.0}, "no_result": {"HSE06": "It wasn't run in this cell."}, "agreement": "The methods agree on the number of free carriers. At the undoped lattice the gap narrows in r²SCAN, TASK and LAK. Against the rigid bands', the optical mass changes by no more than 8% in r²SCAN, TASK and LAK."}, "run_times": ["PBEsol relaxation of a doped cell in VASP, 6 runs (64 atoms): 256 to 433 s each on 8 vCPUs (AMD EPYC, Intel Xeon).", "r²SCAN relaxation of a doped cell in VASP, 3 runs (64 to 128 atoms): 1,553 to 3,740 s each on 32 vCPUs (AMD EPYC, Intel Xeon).", "r²SCAN bands of the doped cell in VASP (128 atoms): 1,100 s on 32 vCPUs (AMD EPYC).", "r²SCAN bands of the undoped cell in VASP (128 atoms): 1,549 s on 32 vCPUs (Intel Xeon).", "r²SCAN bands of the undoped cell with carriers in a uniform background in VASP (128 atoms): 1,183 s on 32 vCPUs (AMD EPYC).", "TASK bands of the doped cell in VASP (128 atoms): 1,884 s on 32 vCPUs (Intel Xeon).", "TASK bands of the undoped cell in VASP (128 atoms): 2,037 s on 32 vCPUs (AMD EPYC).", "TASK bands of the undoped cell with carriers in a uniform background in VASP (128 atoms): 1,619 s on 32 vCPUs (AMD EPYC).", "LAK bands of the doped cell in VASP (128 atoms): 1,695 s on 32 vCPUs (AMD EPYC).", "LAK bands of the undoped cell in VASP (128 atoms): 1,264 s on 32 vCPUs (AMD EPYC).", "LAK bands of the undoped cell with carriers in a uniform background in VASP (128 atoms): 1,695 s on 32 vCPUs (Intel Xeon).", "r²SCAN stress of the doped cell in VASP (128 atoms): 3,971 s on 32 vCPUs (AMD EPYC).", "r²SCAN stress of the undoped cell in VASP (128 atoms): 3,729 s on 32 vCPUs (AMD EPYC)."]}